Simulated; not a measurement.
{"formula": "NdMoO4Br", "space_group": "P-1", "property": "point defect", "of": {"defect": "Nd on Mo's site", "site": ["Mo", "2i", 0.2745, 0.5895, 0.6314]}, "method": {"name": "HSE06 supercell at one k-point, with the atoms held where r²SCAN left them after a search in PBEsol, and corrected for its size, with the 4f electrons of Nd held in the core, as many as Nd³⁺ has", "program": "VASP 6.6.1, with our DFT code for the band gap and the permittivities, and pydefect 0.10.1 for the correction", "known_error": "This sort of defect wasn't checked systematically, but donors' levels deeper than 0.1 eV were 0.3 eV from measured ones on average, and anion vacancies' 0.5 eV; any level at which the 4f shell of Nd gains or loses an electron is missing, and so is any charge that needs one."}, "notes": ["This Nd has no valence electron left to give once the defect's charge is −3, so at −1 the further holes are on the host's atoms. Only the nearest neighbours are listed, so longer bonds may be left out.", "In such a compound of Mo, HSE06's gap may be too wide as well as too narrow, and the levels' depths err with it.", "The remaining notes are on the crystal's structure and ground state.", "Nd is calculated as trivalent, with its 4f electrons held in the core, so their moment and levels are left out. Its PAW file is pslibrary's, regenerated with an added f projector that was set by agreement with VASP.", "The gap in r²SCAN is usually too narrow, but the 4f levels that are left out, above all Pr's and Tb's, can really lie inside a wide gap, and make the real one narrower still."], "caution": "Some of these results are doubtful; see the notes after them.", "values": {"host_band_gap_eV": 3.06, "stable_charges": null, "transition_levels": [{"charges": "0/-1", "above_valence_band_eV": null, "below_conduction_band_eV": null}, {"charges": "-1/-3", "above_valence_band_eV": 1.56, "below_conduction_band_eV": 1.5}]}, "structure": {"cell": {"a": 6.975, "b": 7.435, "c": 11.295, "alpha": 106.49, "beta": 106.85, "gamma": 92.25}, "sites": [["Nd", "2i", 0.1032, 0.3577, 0.2319], ["Nd", "2i", 0.1428, 0.1256, 0.731], ["Mo", "2i", 0.2343, 0.8191, 0.1341], ["Mo", "2i", 0.2745, 0.5895, 0.6314], ["O", "2i", 0.109, 0.021, 0.1794], ["O", "2i", 0.1246, 0.6628, 0.1994], ["O", "2i", 0.1635, 0.7932, 0.6972], ["O", "2i", 0.1761, 0.7326, 0.9652], ["O", "2i", 0.1815, 0.509, 0.4612], ["O", "2i", 0.19, 0.4295, 0.7025], ["O", "2i", 0.4629, 0.3683, 0.3218], ["O", "2i", 0.4957, 0.8685, 0.2066], ["Br", "2i", 0.2449, 0.0338, 0.4827], ["Br", "2i", 0.3056, 0.288, 0.0196]], "relaxed_in": "r²SCAN", "starting_structure": "a calculated one from the Materials Project"}, "ground_state": {"method": "r²SCAN", "program": "our DFT code", "energy_above_hull_meV_per_atom": 0, "magnetic_order_without_4f_moments": "none"}, "notes_on_the_results": {"notes": ["Charges from −1 to −3 were calculated, in a supercell of 56 atoms whose images lie 10.0 Å apart. There, at one mean-value k-point, away from Γ, VASP relaxed ten defect structures with PBEsol, and then, with r²SCAN, the best at each charge that the defect held. A relaxation stops, often at its first step in the second functional, once it is predicted to gain under 4 meV more in the first or 8 meV in the second, and that gain is counted. One that runs out of steps may have up to 50 meV left. The size correction (after Kumagai and Oba) uses a static permittivity of 8.5 to 10.4 by axis. Of two sites it is on the one that is lowest at a charge of −3, by 0.70 eV in PBEsol. Its other charges were started only there, and on another site its levels may differ.", "VASP then ran HSE06 on three of the defect's structures and on the perfect cell, with the atoms held. Those are the states that were stable in r²SCAN or might become so, and the hybrid hasn't tested any other charge. The valence-band top is the perfect cell's highest level, moved by r²SCAN's step from its k-point to the true top, and the gap of 3.1 eV is HSE06's by our DFT code. The 4f electrons of Nd are held in the core, so any band edge, level or trapping that they would bring is left out.", "The study in r²SCAN has these doubts. No charge more positive than −1 was calculated. The defect may rearrange again to take more carriers, so which of those are stable isn't known. The hybrid ran only on its structures, so a level beside a charge of 0 isn't settled here either.", "As the Fermi level rises through the gap, the defect's charge seems to go from 0 to −1, then −3. (0/−1) isn't settled: at a charge of 0, its hole might trap itself in so polar a crystal, and no distortion that would trap it was calculated. (−1/−3) lies 1.56 eV above the valence-band top and 1.50 eV below the conduction-band bottom. It takes more than one electron at once (negative U), and there the charge −2 lies 0.15 eV higher. It isn't known whether the defect can turn positive.", "Counting from the valence-band top, the study from r²SCAN's energies, in the same gap, has (0/−1) not settled; (−1/−3) at 1.45 eV. Not all of that study's levels are settled.", "At a charge of −3, it has 4 O at 2.16 to 2.29 Å, where Mo had 4 O at 1.74 to 1.80 Å, and lies 0.3 Å off the site, and 2 O atoms have moved 0.8 to 1.0 Å away from the defect's site. At a charge of −1, it has 4 O at 2.19 to 2.44 Å, where Mo had 4 O at 1.74 to 1.80 Å, and lies 0.3 Å off the site, and 2 O atoms have moved 0.8 to 0.9 Å away from the defect's site, and one Br and one O have formed a bond of 1.82 Å.", "At a charge of −3, HSE06 leaves a force of 0.8 eV/Å, net of any in the perfect cell, on an atom, so that state might gain up to some tenths of an eV by relaxing.", "Another form of this crystal is 2 meV per atom lower, so this one may be unstable to a distortion that this supercell can't hold."]}, "run_times": {"this_property": ["Our DFT code, r²SCAN single point (28 atoms, 24 k-points): 8 s on 16 vCPUs (AMD EPYC).", "Our DFT code, HSE06 single point with band energies (28 atoms, 24 k-points, bands at 3 k-points): 5.3 min on 32 vCPUs (Intel Xeon).", "Our DFT code, r²SCAN single point with band energies (28 atoms, 48 k-points, bands at 4 k-points): 14 s on 16 vCPUs (AMD EPYC).", "Our DFT code, r²SCAN DFPT Γ-point phonons, permittivity and Born charges with their ground state (28 atoms, 36 k-points, 144-point k-mesh for the field's response in a reduced basis): 98 min on 16 vCPUs (AMD EPYC).", "pydefect, finite-size charge corrections, 16 runs: 2 to 3 s each on 4 vCPUs, summing to 36 s.", "Its runs, timed or not, include those on the perfect crystal, and the semilocal search for the defect's structures."]}}